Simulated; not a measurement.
{"formula": "ErVO4", "space_group": "I4_1/amd", "property": "Seebeck coefficient against doping and temperature", "of": {"carriers": "electrons"}, "method": {"name": "Boltzmann equation at a constant relaxation time, on HSE06's bands without spin–orbit coupling, as our own script fitted them to its levels and r²SCAN's", "program": "Our DFT code and BoltzTraP2 26.3.1", "known_error": "In our only tests with gaps over 1 eV in r²SCAN, on three oxides and TiCoSb, whose gaps reach 2.2 eV, it fell short of all 14 measured coefficients, typically by a third. Those tests were with spin–orbit coupling."}, "notes": ["BoltzTraP2 interpolated the bands from 112 k-points that symmetry leaves distinct, and misses further points near the edges by about 1 meV.", "Each mass is that of one parabolic band with as many electrons and the same conductivity or Seebeck coefficient.", "The values without an axis are for grains of all orientations side by side.", "While one sign of carrier conducts, the coefficient depends on how the relaxation time changes with energy, and not on its length. The second set of values has scattering in proportion to the density of states, which in doped crystals missed measurements by more, nearly always falling short, and sometimes had the wrong sign.", "The highest power factor is sought among the dopings of 10¹⁷ to 10²¹ per cm³ that give the coefficient the carriers' own sign, and leave the Fermi level within 0.5 eV of the gap.", "Doping only moves the Fermi level in the static crystal's bands, which is crude at 10²¹ per cm³. Phonon drag and polarons are left out, and whether the crystal can be so doped or so heated isn't calculated.", "The remaining notes are on the crystal's structure and ground state.", "Er is calculated as trivalent, with its 4f electrons held in the core, so their moment and levels are left out. Its PAW file is pslibrary's, regenerated with an added f projector that was set by agreement with VASP.", "The gap in r²SCAN is usually too narrow, but the 4f levels that are left out, above all Pr's and Tb's, can really lie inside a wide gap, and make the real one narrower still."], "caution": "Some of these results are doubtful; see the notes after them.", "structure": {"origin_choice": 2, "cell": {"a": 7.06, "c": 6.233}, "sites": [["Er", "4a", 0, 0.75, 0.125], ["V", "4b", 0, 0.25, 0.375], ["O", "16h", 0, 0.0646, 0.1996]], "relaxed_in": "r²SCAN", "starting_structure": "a measured one from the Crystallography Open Database"}, "values": {"net_doping_per_cm3": [1e+18, 1e+19, 1e+20, 1e+21], "seebeck_coefficient_microvolt_per_K": {"300 K": [-509, -313, -135, -36], "600 K": [-600, -402, -212, -70], "900 K": [-654, -456, -262, -99]}, "seebeck_coefficient_with_scattering_by_density_of_states_microvolt_per_K": {"300 K": [-458, -264, -97, -15], "600 K": [-548, -350, -164, -33], "900 K": [-599, -401, -208, -52]}, "seebeck_coefficient_by_axis_microvolt_per_K": {"a": {"300 K": [-509, -313, -136, -36], "600 K": [-601, -403, -213, -72], "900 K": [-655, -457, -264, -101]}, "c": {"300 K": [-509, -313, -134, -35], "600 K": [-599, -401, -211, -68], "900 K": [-652, -454, -261, -97]}}, "conductivity_over_relaxation_time_1e18_per_ohm_m_s": {"300 K": [0.025, 0.24, 2.4, 20], "600 K": [0.023, 0.23, 2.3, 19], "900 K": [0.022, 0.22, 2.1, 18]}, "conductivity_over_relaxation_time_by_axis_1e18_per_ohm_m_s": {"a": {"300 K": [0.022, 0.21, 2.1, 18], "600 K": [0.021, 0.2, 2.0, 17], "900 K": [0.019, 0.19, 1.9, 17]}, "c": {"300 K": [0.03, 0.3, 3.0, 24], "600 K": [0.029, 0.29, 2.8, 24], "900 K": [0.027, 0.27, 2.6, 22]}}, "fermi_level_above_the_conduction_band_bottom_eV": {"300 K": [-0.09, -0.03, 0.06, 0.29], "600 K": [-0.23, -0.11, 0.02, 0.28], "900 K": [-0.4, -0.22, -0.03, 0.26]}, "conductivity_mass_in_electron_masses": {"300 K": [1.1, 1.2, 1.2, 1.4], "600 K": [1.2, 1.2, 1.2, 1.4], "900 K": [1.3, 1.3, 1.3, 1.5]}, "seebeck_mass_in_electron_masses": {"300 K": [1.1, 1.1, 1.1, 1.2], "600 K": [1.1, 1.1, 1.1, 1.2], "900 K": [1.2, 1.2, 1.2, 1.2]}, "highest_power_factor_over_relaxation_time_1e10_W_per_m_K2_s": {"300 K": 4.4, "600 K": 12, "900 K": 20}, "doping_at_that_power_factor_per_cm3": {"300 K": 1e+20, "600 K": 3e+20, "900 K": 5e+20}, "seebeck_coefficient_at_that_power_factor_microvolt_per_K": {"300 K": -138, "600 K": -140, "900 K": -144}, "gap_of_these_bands_eV": 4.48}, "ground_state": {"method": "r²SCAN", "program": "our DFT code", "energy_above_hull_meV_per_atom": 0, "magnetic_order_without_4f_moments": "none"}, "notes_on_the_results": {"notes": ["The bands are r²SCAN's, corrected by a fit to HSE06's own levels at 57 k-points. Near the edges the fit misses a point that is left out of it by about 1 meV, on average.", "The bands have a gap of 4.48 eV, against a gap of 3.33 eV in r²SCAN. The 4f electrons of Er are held in the core. That leaves out their moments, which would scatter the carriers, and their levels, which may lie in the gap and trap them.", "Within 0.3 eV of their bottom, the conduction bands have minima at Γ (one valley).", "These bands leave out spin–orbit coupling, which our DFT code can't give with the PAW files that we made to hold 4f in the core. It would change the coefficient wherever it splits or moves a band's edge. In VASP's r²SCAN, the bands have a gap of 3.32 eV with it, and a gap of 3.32 eV without."]}, "run_times": {"this_property": ["Our DFT code, r²SCAN single point with band energies, 3 runs (12 atoms, 4×4×4 k-mesh): from 5 s (bands at 9 k-points) to 27 s (bands at 104 k-points) on 4 vCPUs, summing to 39 s.", "Gaussian-process model of a hybrid's correction to the bands, 3 runs: 1 s each on 4 vCPUs (AMD EPYC), summing to 3 s.", "Our DFT code, HSE06 single point with band energies, 2 runs (12 atoms, 32 k-points, light settings): 2.1 min (bands at 28 k-points) and 2.3 min (bands at 20 k-points) on 16 vCPUs (Intel Xeon).", "BoltzTraP2, band interpolation and Boltzmann transport (12 atoms, 12 bands, 112 irreducible k-points): 4 s on 4 vCPUs (AMD EPYC).", "BoltzTraP2, band interpolation and search for valleys (12 atoms, 12 bands, 112 irreducible k-points): 2 s on 4 vCPUs (AMD EPYC).", "Together these used 74 vCPU-minutes."]}}